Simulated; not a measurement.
{"series": "A radical breaks one of a surface atom's bonds (the etchant: I; the atom's end groups: I₂; the atom's bonds to the solid: 2; the atom that the radical attacks: the reacting one; the earlier steps: 1 × HI; the kind of bond: one to the solid)", "what_changes": "the surface and its site, and where an atom has unlike bonds the one that breaks", "about": "These values are gathered from the members' own records, and the series may have further members that aren't given here. A pair of members is compared in the methods that have both. The methods disagree on it if two put it in opposite orders, each by more than any stated margin, and it's otherwise too close to tell if one is within that margin. Signs are counted likewise. A percentage is null where the mean size is within the margin. Agreement between methods doesn't show that they're right.", "quantities": [{"quantity": "the barrier from the lowest earlier minimum on the surface to the saddle, in eV", "methods_and_checks": [{"for": ["Ge(100)-(2×1), with one H on each dimer atom; site 1; (*Ge)₂GeI₂; bond to *Ge (a back bond)", "Ge(111), with one H on each top Ge atom; site 1; (*Ge)₂GeI₂; bond to *Ge (a back bond)", "Si(100)-(2×1), with one H on each dimer atom; site 1; (*Si)₂SiI₂; bond to *Si (a back bond)", "Si(111), with one H on each top Si atom; site 1; (*Si)₂SiI₂; bond to *Si (a back bond)"], "about": "Plane-wave PAW DFT on slabs in the DFT code, with no zero-point terms. A learned potential proposed the structures, r²SCAN+rVV10 converged them, and any other method is a single point on those. For five abstractions of H from silanes and germane by H or Br atoms in the gas, whose measured activation energies are 0.03 to 0.22 eV, r²SCAN+rVV10 and HSE06-D3(BJ) gave no barrier, and CCSD(T) on r²SCAN+rVV10's paths was 67% too low, so all missed our mark. The highest step of one atom's removal didn't predict the measured activation energies of eight whole etches of Si and SiO₂, and missed our mark. Three of those, all by halogens or their atoms, had a stage for which no path to a stable product was found, and the other five were off by 0.8 eV on average (about 80%). RPBE has no dispersion term, so can put a state that dispersion binds, as it does a large adsorbed molecule, far too high. The methods' agreement is therefore also counted without it. A value “on a cluster” is a hybrid's on the slab, corrected to the named method on a cluster that is cut from it, and so isn't independent of that hybrid's."}, {"for": ["Ge(110), with one H on each top Ge atom; site 1; (*Ge)(*GeH)GeI₂; bond to *Ge (a back bond)", "Ge(110), with one H on each top Ge atom; site 1; (*Ge)(*GeH)GeI₂; bond to *GeH (a chain bond)", "Si(110), with one H on each top Si atom; site 1; (*Si)(*SiH)SiI₂; bond to *Si (a back bond)", "Si(110), with one H on each top Si atom; site 1; (*Si)(*SiH)SiI₂; bond to *SiH (a chain bond)"], "about": "Plane-wave PAW DFT on slabs in the DFT code, with no zero-point terms. A learned potential proposed the structures, r²SCAN+rVV10 converged them, and any other method is a single point on those. For five abstractions of H from silanes and germane by H or Br atoms in the gas, whose measured activation energies are 0.03 to 0.22 eV, r²SCAN+rVV10 and HSE06-D3(BJ) gave no barrier, and CCSD(T) on r²SCAN+rVV10's paths was 67% too low, so all missed our mark. The highest step of one atom's removal didn't predict the measured activation energies of eight whole etches of Si and SiO₂, and missed our mark. Three of those, all by halogens or their atoms, had a stage for which no path to a stable product was found, and the other five were off by 0.8 eV on average (about 80%). RPBE has no dispersion term, so can put a state that dispersion binds, as it does a large adsorbed molecule, far too high. The methods' agreement is therefore also counted without it."}], "members": [{"member": "Ge(100)-(2×1), with one H on each dimer atom; site 1; (*Ge)₂GeI₂; bond to *Ge (a back bond)", "note": "Its own record lists a doubt. One of its states has partly filled levels, and so no true spin state. Its path was found by leading the etchant in along one line, and a free one may react elsewhere first.", "r²SCAN+rVV10": 0.12, "HSE06-D3(BJ)": 0.15, "rev-vdW-DF2": 0.15, "RPBE": 0.04}, {"member": "Ge(110), with one H on each top Ge atom; site 1; (*Ge)(*GeH)GeI₂; bond to *Ge (a back bond)", "note": "No path was found. Earlier steps pressed their atoms into a tight place, and the value includes the relief of any strain there. In r²SCAN+rVV10 a rough line to a product, with no converged saddle, rose by 0.34 eV."}, {"member": "Ge(110), with one H on each top Ge atom; site 1; (*Ge)(*GeH)GeI₂; bond to *GeH (a chain bond)", "note": "No path was found. Earlier steps pressed their atoms into a tight place, and the value includes the relief of any strain there."}, {"member": "Ge(111), with one H on each top Ge atom; site 1; (*Ge)₂GeI₂; bond to *Ge (a back bond)", "note": "Its own record lists a doubt. One of its states has partly filled levels, and so no true spin state.", "r²SCAN+rVV10": 0.39, "HSE06-D3(BJ)": 0.54, "rev-vdW-DF2": 0.18, "RPBE": 0.37}, {"member": "Si(100)-(2×1), with one H on each dimer atom; site 1; (*Si)₂SiI₂; bond to *Si (a back bond)", "note": "Its own record lists a doubt. One of its states has partly filled levels, and so no true spin state. Its path was found by leading the etchant in along one line, and a free one may react elsewhere first.", "r²SCAN+rVV10": 0.22, "CCSD(T) on a cluster": 0.35, "HSE06-D3(BJ)": 0.32, "rev-vdW-DF2": 0.06, "RPBE": 0.29, "ωB97M-V on a cluster": 0.34}, {"member": "Si(110), with one H on each top Si atom; site 1; (*Si)(*SiH)SiI₂; bond to *Si (a back bond)", "note": "No path was found. Earlier steps pressed their atoms into a tight place, and the value includes the relief of any strain there. In r²SCAN+rVV10 a rough line to a product, with no converged saddle, rose by 0.54 eV."}, {"member": "Si(110), with one H on each top Si atom; site 1; (*Si)(*SiH)SiI₂; bond to *SiH (a chain bond)", "note": "No path was found. Earlier steps pressed their atoms into a tight place, and the value includes the relief of any strain there."}, {"member": "Si(111), with one H on each top Si atom; site 1; (*Si)₂SiI₂; bond to *Si (a back bond)", "note": "Its own record lists a doubt. One of its states has partly filled levels, and so no true spin state.", "r²SCAN+rVV10": 0.73, "HSE06-D3(BJ)": 0.91, "rev-vdW-DF2": 0.53, "RPBE": 0.79}], "agreement": {"margin": 0.03, "all methods but RPBE and CCSD(T) on a cluster and ωB97M-V on a cluster": {"on_each_member's_sign": {"agree": 4, "disagree": 0}, "on_each_pair's_order": {"agree": 4, "disagree": 1, "too_close_to_tell": 1}}, "all methods": {"on_each_member's_sign": {"agree": 4, "disagree": 0}, "on_each_pair's_order": {"agree": 4, "disagree": 1, "too_close_to_tell": 1}}, "HSE06-D3(BJ) against r²SCAN+rVV10": {"on_each_member's_sign": {"agree": 4, "disagree": 0}, "on_each_pair's_order": {"agree": 6, "disagree": 0}, "mean_difference": 0.115, "mean_absolute_difference_as_percent_of_the_mean_size": 31.5, "mean_absolute_difference_in_changes_between_members_as_percent_of_their_mean_size": 25.0}, "rev-vdW-DF2 against r²SCAN+rVV10": {"on_each_member's_sign": {"agree": 4, "disagree": 0}, "on_each_pair's_order": {"agree": 4, "disagree": 1, "too_close_to_tell": 1}, "mean_difference": -0.135, "mean_absolute_difference_as_percent_of_the_mean_size": 41.1, "mean_absolute_difference_in_changes_between_members_as_percent_of_their_mean_size": 38.0}, "RPBE against r²SCAN+rVV10": {"on_each_member's_sign": {"agree": 4, "disagree": 0}, "on_each_pair's_order": {"agree": 6, "disagree": 0}, "mean_difference": 0.0075, "mean_absolute_difference_as_percent_of_the_mean_size": 15.8, "mean_absolute_difference_in_changes_between_members_as_percent_of_their_mean_size": 26.5}}}, {"quantity": "the largest rise on the whole way from the reactants to the products, any desorption included, in eV", "methods_and_checks": [{"for": ["Ge(100)-(2×1), with one H on each dimer atom; site 1; (*Ge)₂GeI₂; bond to *Ge (a back bond)", "Ge(111), with one H on each top Ge atom; site 1; (*Ge)₂GeI₂; bond to *Ge (a back bond)", "Si(100)-(2×1), with one H on each dimer atom; site 1; (*Si)₂SiI₂; bond to *Si (a back bond)", "Si(111), with one H on each top Si atom; site 1; (*Si)₂SiI₂; bond to *Si (a back bond)"], "about": "Plane-wave PAW DFT on slabs in the DFT code, with no zero-point terms. A learned potential proposed the structures, r²SCAN+rVV10 converged them, and any other method is a single point on those. For five abstractions of H from silanes and germane by H or Br atoms in the gas, whose measured activation energies are 0.03 to 0.22 eV, r²SCAN+rVV10 and HSE06-D3(BJ) gave no barrier, and CCSD(T) on r²SCAN+rVV10's paths was 67% too low, so all missed our mark. The highest step of one atom's removal didn't predict the measured activation energies of eight whole etches of Si and SiO₂, and missed our mark. Three of those, all by halogens or their atoms, had a stage for which no path to a stable product was found, and the other five were off by 0.8 eV on average (about 80%). RPBE has no dispersion term, so can put a state that dispersion binds, as it does a large adsorbed molecule, far too high. The methods' agreement is therefore also counted without it. A value “on a cluster” is a hybrid's on the slab, corrected to the named method on a cluster that is cut from it, and so isn't independent of that hybrid's."}, {"for": ["Ge(110), with one H on each top Ge atom; site 1; (*Ge)(*GeH)GeI₂; bond to *Ge (a back bond)", "Ge(110), with one H on each top Ge atom; site 1; (*Ge)(*GeH)GeI₂; bond to *GeH (a chain bond)", "Si(110), with one H on each top Si atom; site 1; (*Si)(*SiH)SiI₂; bond to *Si (a back bond)", "Si(110), with one H on each top Si atom; site 1; (*Si)(*SiH)SiI₂; bond to *SiH (a chain bond)"], "about": "Plane-wave PAW DFT on slabs in the DFT code, with no zero-point terms. A learned potential proposed the structures, r²SCAN+rVV10 converged them, and any other method is a single point on those. For five abstractions of H from silanes and germane by H or Br atoms in the gas, whose measured activation energies are 0.03 to 0.22 eV, r²SCAN+rVV10 and HSE06-D3(BJ) gave no barrier, and CCSD(T) on r²SCAN+rVV10's paths was 67% too low, so all missed our mark. The highest step of one atom's removal didn't predict the measured activation energies of eight whole etches of Si and SiO₂, and missed our mark. Three of those, all by halogens or their atoms, had a stage for which no path to a stable product was found, and the other five were off by 0.8 eV on average (about 80%). RPBE has no dispersion term, so can put a state that dispersion binds, as it does a large adsorbed molecule, far too high. The methods' agreement is therefore also counted without it."}], "members": [{"member": "Ge(100)-(2×1), with one H on each dimer atom; site 1; (*Ge)₂GeI₂; bond to *Ge (a back bond)", "note": "Its own record lists a doubt. One of its states has partly filled levels, and so no true spin state. Its path was found by leading the etchant in along one line, and a free one may react elsewhere first.", "r²SCAN+rVV10": 0.12, "HSE06-D3(BJ)": 0.15, "rev-vdW-DF2": 0.15, "RPBE": 0.04}, {"member": "Ge(110), with one H on each top Ge atom; site 1; (*Ge)(*GeH)GeI₂; bond to *Ge (a back bond)", "note": "No path was found. Earlier steps pressed their atoms into a tight place, and the value includes the relief of any strain there. In r²SCAN+rVV10 a rough line to a product, with no converged saddle, rose by 0.34 eV, before any desorption."}, {"member": "Ge(110), with one H on each top Ge atom; site 1; (*Ge)(*GeH)GeI₂; bond to *GeH (a chain bond)", "note": "No path was found. Earlier steps pressed their atoms into a tight place, and the value includes the relief of any strain there."}, {"member": "Ge(111), with one H on each top Ge atom; site 1; (*Ge)₂GeI₂; bond to *Ge (a back bond)", "note": "Its own record lists a doubt. One of its states has partly filled levels, and so no true spin state.", "r²SCAN+rVV10": 0.39, "HSE06-D3(BJ)": 0.54, "rev-vdW-DF2": 0.18, "RPBE": 0.37}, {"member": "Si(100)-(2×1), with one H on each dimer atom; site 1; (*Si)₂SiI₂; bond to *Si (a back bond)", "note": "Its own record lists a doubt. One of its states has partly filled levels, and so no true spin state. Its path was found by leading the etchant in along one line, and a free one may react elsewhere first.", "r²SCAN+rVV10": 0.22, "CCSD(T) on a cluster": 0.35, "HSE06-D3(BJ)": 0.32, "rev-vdW-DF2": 0.06, "RPBE": 0.29, "ωB97M-V on a cluster": 0.34}, {"member": "Si(110), with one H on each top Si atom; site 1; (*Si)(*SiH)SiI₂; bond to *Si (a back bond)", "note": "No path was found. Earlier steps pressed their atoms into a tight place, and the value includes the relief of any strain there. In r²SCAN+rVV10 a rough line to a product, with no converged saddle, rose by 0.54 eV, before any desorption."}, {"member": "Si(110), with one H on each top Si atom; site 1; (*Si)(*SiH)SiI₂; bond to *SiH (a chain bond)", "note": "No path was found. Earlier steps pressed their atoms into a tight place, and the value includes the relief of any strain there."}, {"member": "Si(111), with one H on each top Si atom; site 1; (*Si)₂SiI₂; bond to *Si (a back bond)", "note": "Its own record lists a doubt. One of its states has partly filled levels, and so no true spin state.", "r²SCAN+rVV10": 0.73, "HSE06-D3(BJ)": 0.91, "rev-vdW-DF2": 0.53, "RPBE": 0.79}], "agreement": {"margin": 0.03, "all methods but RPBE and CCSD(T) on a cluster and ωB97M-V on a cluster": {"on_each_member's_sign": {"agree": 4, "disagree": 0}, "on_each_pair's_order": {"agree": 4, "disagree": 1, "too_close_to_tell": 1}}, "all methods": {"on_each_member's_sign": {"agree": 4, "disagree": 0}, "on_each_pair's_order": {"agree": 4, "disagree": 1, "too_close_to_tell": 1}}, "HSE06-D3(BJ) against r²SCAN+rVV10": {"on_each_member's_sign": {"agree": 4, "disagree": 0}, "on_each_pair's_order": {"agree": 6, "disagree": 0}, "mean_difference": 0.115, "mean_absolute_difference_as_percent_of_the_mean_size": 31.5, "mean_absolute_difference_in_changes_between_members_as_percent_of_their_mean_size": 25.0}, "rev-vdW-DF2 against r²SCAN+rVV10": {"on_each_member's_sign": {"agree": 4, "disagree": 0}, "on_each_pair's_order": {"agree": 4, "disagree": 1, "too_close_to_tell": 1}, "mean_difference": -0.135, "mean_absolute_difference_as_percent_of_the_mean_size": 41.1, "mean_absolute_difference_in_changes_between_members_as_percent_of_their_mean_size": 38.0}, "RPBE against r²SCAN+rVV10": {"on_each_member's_sign": {"agree": 4, "disagree": 0}, "on_each_pair's_order": {"agree": 6, "disagree": 0}, "mean_difference": 0.0075, "mean_absolute_difference_as_percent_of_the_mean_size": 15.8, "mean_absolute_difference_in_changes_between_members_as_percent_of_their_mean_size": 26.5}}}, {"quantity": "the saddle's energy from the gas, in eV", "methods_and_checks": [{"for": ["Ge(100)-(2×1), with one H on each dimer atom; site 1; (*Ge)₂GeI₂; bond to *Ge (a back bond)", "Ge(111), with one H on each top Ge atom; site 1; (*Ge)₂GeI₂; bond to *Ge (a back bond)", "Si(100)-(2×1), with one H on each dimer atom; site 1; (*Si)₂SiI₂; bond to *Si (a back bond)", "Si(111), with one H on each top Si atom; site 1; (*Si)₂SiI₂; bond to *Si (a back bond)"], "about": "Plane-wave PAW DFT on slabs in the DFT code, with no zero-point terms. A learned potential proposed the structures, r²SCAN+rVV10 converged them, and any other method is a single point on those. For five abstractions of H from silanes and germane by H or Br atoms in the gas, whose measured activation energies are 0.03 to 0.22 eV, r²SCAN+rVV10 and HSE06-D3(BJ) gave no barrier, and CCSD(T) on r²SCAN+rVV10's paths was 67% too low, so all missed our mark. The highest step of one atom's removal didn't predict the measured activation energies of eight whole etches of Si and SiO₂, and missed our mark. Three of those, all by halogens or their atoms, had a stage for which no path to a stable product was found, and the other five were off by 0.8 eV on average (about 80%). RPBE has no dispersion term, so can put a state that dispersion binds, as it does a large adsorbed molecule, far too high. The methods' agreement is therefore also counted without it. A value “on a cluster” is a hybrid's on the slab, corrected to the named method on a cluster that is cut from it, and so isn't independent of that hybrid's."}, {"for": ["Ge(110), with one H on each top Ge atom; site 1; (*Ge)(*GeH)GeI₂; bond to *Ge (a back bond)", "Ge(110), with one H on each top Ge atom; site 1; (*Ge)(*GeH)GeI₂; bond to *GeH (a chain bond)", "Si(110), with one H on each top Si atom; site 1; (*Si)(*SiH)SiI₂; bond to *Si (a back bond)", "Si(110), with one H on each top Si atom; site 1; (*Si)(*SiH)SiI₂; bond to *SiH (a chain bond)"], "about": "Plane-wave PAW DFT on slabs in the DFT code, with no zero-point terms. A learned potential proposed the structures, r²SCAN+rVV10 converged them, and any other method is a single point on those. For five abstractions of H from silanes and germane by H or Br atoms in the gas, whose measured activation energies are 0.03 to 0.22 eV, r²SCAN+rVV10 and HSE06-D3(BJ) gave no barrier, and CCSD(T) on r²SCAN+rVV10's paths was 67% too low, so all missed our mark. The highest step of one atom's removal didn't predict the measured activation energies of eight whole etches of Si and SiO₂, and missed our mark. Three of those, all by halogens or their atoms, had a stage for which no path to a stable product was found, and the other five were off by 0.8 eV on average (about 80%). RPBE has no dispersion term, so can put a state that dispersion binds, as it does a large adsorbed molecule, far too high. The methods' agreement is therefore also counted without it."}], "members": [{"member": "Ge(100)-(2×1), with one H on each dimer atom; site 1; (*Ge)₂GeI₂; bond to *Ge (a back bond)", "note": "Its own record lists a doubt. Its saddle is very loose, or another motion's. One of its states has partly filled levels, and so no true spin state. Its path was found by leading the etchant in along one line, and a free one may react elsewhere first.", "r²SCAN+rVV10": -0.62, "HSE06-D3(BJ)": -0.61, "rev-vdW-DF2": -0.82, "RPBE": -0.14, "ωB97M-V on a cluster": -0.46}, {"member": "Ge(110), with one H on each top Ge atom; site 1; (*Ge)(*GeH)GeI₂; bond to *Ge (a back bond)", "note": "No path was found. Earlier steps pressed their atoms into a tight place, and the value includes the relief of any strain there. In r²SCAN+rVV10 a rough line to a product, with no converged saddle, had its top at -0.30 eV."}, {"member": "Ge(110), with one H on each top Ge atom; site 1; (*Ge)(*GeH)GeI₂; bond to *GeH (a chain bond)", "note": "No path was found. Earlier steps pressed their atoms into a tight place, and the value includes the relief of any strain there."}, {"member": "Ge(111), with one H on each top Ge atom; site 1; (*Ge)₂GeI₂; bond to *Ge (a back bond)", "note": "Its own record lists a doubt. One of its states has partly filled levels, and so no true spin state.", "r²SCAN+rVV10": -0.3, "HSE06-D3(BJ)": -0.21, "rev-vdW-DF2": -0.56, "RPBE": 0.06}, {"member": "Si(100)-(2×1), with one H on each dimer atom; site 1; (*Si)₂SiI₂; bond to *Si (a back bond)", "note": "Its own record lists a doubt. One of its states has partly filled levels, and so no true spin state. Its path was found by leading the etchant in along one line, and a free one may react elsewhere first.", "r²SCAN+rVV10": -0.36, "CCSD(T) on a cluster": -0.07, "HSE06-D3(BJ)": -0.32, "rev-vdW-DF2": -0.59, "RPBE": 0.14, "ωB97M-V on a cluster": -0.12}, {"member": "Si(110), with one H on each top Si atom; site 1; (*Si)(*SiH)SiI₂; bond to *Si (a back bond)", "note": "No path was found. Earlier steps pressed their atoms into a tight place, and the value includes the relief of any strain there. In r²SCAN+rVV10 a rough line to a product, with no converged saddle, had its top at +0.02 eV."}, {"member": "Si(110), with one H on each top Si atom; site 1; (*Si)(*SiH)SiI₂; bond to *SiH (a chain bond)", "note": "No path was found. Earlier steps pressed their atoms into a tight place, and the value includes the relief of any strain there."}, {"member": "Si(111), with one H on each top Si atom; site 1; (*Si)₂SiI₂; bond to *Si (a back bond)", "note": "Its own record lists a doubt. One of its states has partly filled levels, and so no true spin state.", "r²SCAN+rVV10": 0.09, "HSE06-D3(BJ)": 0.22, "rev-vdW-DF2": -0.16, "RPBE": 0.51}], "agreement": {"margin": 0.03, "all methods but RPBE and ωB97M-V on a cluster and CCSD(T) on a cluster": {"on_each_member's_sign": {"agree": 3, "disagree": 1}, "on_each_pair's_order": {"agree": 5, "disagree": 0, "too_close_to_tell": 1}}, "all methods": {"on_each_member's_sign": {"agree": 1, "disagree": 3}, "on_each_pair's_order": {"agree": 5, "disagree": 1}}, "HSE06-D3(BJ) against r²SCAN+rVV10": {"on_each_member's_sign": {"agree": 4, "disagree": 0}, "on_each_pair's_order": {"agree": 6, "disagree": 0}, "mean_difference": 0.0675, "mean_absolute_difference_as_percent_of_the_mean_size": 19.7, "mean_absolute_difference_in_changes_between_members_as_percent_of_their_mean_size": 18.7}, "rev-vdW-DF2 against r²SCAN+rVV10": {"on_each_member's_sign": {"agree": 3, "disagree": 1}, "on_each_pair's_order": {"agree": 5, "disagree": 0, "too_close_to_tell": 1}, "mean_difference": -0.235, "mean_absolute_difference_as_percent_of_the_mean_size": 68.6, "mean_absolute_difference_in_changes_between_members_as_percent_of_their_mean_size": 9.1}, "RPBE against r²SCAN+rVV10": {"on_each_member's_sign": {"agree": 2, "disagree": 2}, "on_each_pair's_order": {"agree": 5, "disagree": 1}, "mean_difference": 0.44, "mean_absolute_difference_as_percent_of_the_mean_size": 128.5, "mean_absolute_difference_in_changes_between_members_as_percent_of_their_mean_size": 21.9}, "ωB97M-V on a cluster against r²SCAN+rVV10": {"on_each_member's_sign": {"agree": 2, "disagree": 0}, "on_each_pair's_order": {"agree": 1, "disagree": 0}, "mean_difference": 0.2, "mean_absolute_difference_as_percent_of_the_mean_size": 40.8, "mean_absolute_difference_in_changes_between_members_as_percent_of_their_mean_size": 30.8}}}, {"quantity": "the adsorption energy, in eV", "methods_and_checks": [{"for": ["Ge(100)-(2×1), with one H on each dimer atom; site 1; (*Ge)₂GeI₂; bond to *Ge (a back bond)", "Ge(111), with one H on each top Ge atom; site 1; (*Ge)₂GeI₂; bond to *Ge (a back bond)", "Si(100)-(2×1), with one H on each dimer atom; site 1; (*Si)₂SiI₂; bond to *Si (a back bond)", "Si(111), with one H on each top Si atom; site 1; (*Si)₂SiI₂; bond to *Si (a back bond)"], "about": "Plane-wave PAW DFT on slabs in the DFT code, with no zero-point terms. A learned potential proposed the structures, r²SCAN+rVV10 converged them, and any other method is a single point on those. For five abstractions of H from silanes and germane by H or Br atoms in the gas, whose measured activation energies are 0.03 to 0.22 eV, r²SCAN+rVV10 and HSE06-D3(BJ) gave no barrier, and CCSD(T) on r²SCAN+rVV10's paths was 67% too low, so all missed our mark. The highest step of one atom's removal didn't predict the measured activation energies of eight whole etches of Si and SiO₂, and missed our mark. Three of those, all by halogens or their atoms, had a stage for which no path to a stable product was found, and the other five were off by 0.8 eV on average (about 80%). RPBE has no dispersion term, so can put a state that dispersion binds, as it does a large adsorbed molecule, far too high. The methods' agreement is therefore also counted without it. A value “on a cluster” is a hybrid's on the slab, corrected to the named method on a cluster that is cut from it, and so isn't independent of that hybrid's."}, {"for": ["Si(110), with one H on each top Si atom; site 1; (*Si)(*SiH)SiI₂; bond to *Si (a back bond)"], "about": "Plane-wave PAW DFT on slabs in the DFT code, with no zero-point terms. A learned potential proposed the structures, r²SCAN+rVV10 converged them, and any other method is a single point on those. For five abstractions of H from silanes and germane by H or Br atoms in the gas, whose measured activation energies are 0.03 to 0.22 eV, r²SCAN+rVV10 and HSE06-D3(BJ) gave no barrier, and CCSD(T) on r²SCAN+rVV10's paths was 67% too low, so all missed our mark. The highest step of one atom's removal didn't predict the measured activation energies of eight whole etches of Si and SiO₂, and missed our mark. Three of those, all by halogens or their atoms, had a stage for which no path to a stable product was found, and the other five were off by 0.8 eV on average (about 80%). RPBE has no dispersion term, so can put a state that dispersion binds, as it does a large adsorbed molecule, far too high. The methods' agreement is therefore also counted without it."}], "members": [{"member": "Ge(100)-(2×1), with one H on each dimer atom; site 1; (*Ge)₂GeI₂; bond to *Ge (a back bond)", "note": "Its own record lists a doubt. One of its states has partly filled levels, and so no true spin state.", "r²SCAN+rVV10": -0.69, "HSE06-D3(BJ)": -0.76, "rev-vdW-DF2": -0.74, "RPBE": -0.18, "ωB97M-V on a cluster": -0.57}, {"member": "Ge(111), with one H on each top Ge atom; site 1; (*Ge)₂GeI₂; bond to *Ge (a back bond)", "note": "Its own record lists a doubt. One of its states has partly filled levels, and so no true spin state.", "r²SCAN+rVV10": -0.69, "HSE06-D3(BJ)": -0.75, "rev-vdW-DF2": -0.74, "RPBE": -0.31, "ωB97M-V on a cluster": -0.55}, {"member": "Si(100)-(2×1), with one H on each dimer atom; site 1; (*Si)₂SiI₂; bond to *Si (a back bond)", "note": "Its own record lists a doubt. One of its states has partly filled levels, and so no true spin state.", "r²SCAN+rVV10": -0.59, "CCSD(T) on a cluster": -0.42, "HSE06-D3(BJ)": -0.64, "rev-vdW-DF2": -0.65, "RPBE": -0.15, "ωB97M-V on a cluster": -0.46}, {"member": "Si(110), with one H on each top Si atom; site 1; (*Si)(*SiH)SiI₂; bond to *Si (a back bond)", "note": "Its own record lists a doubt. Earlier steps pressed their atoms into a tight place, and the value includes the relief of any strain there.", "r²SCAN+rVV10": -0.58, "HSE06-D3(BJ)": -0.62, "rev-vdW-DF2": -0.64, "RPBE": -0.23}, {"member": "Si(111), with one H on each top Si atom; site 1; (*Si)₂SiI₂; bond to *Si (a back bond)", "note": "Its own record lists a doubt. One of its states has partly filled levels, and so no true spin state.", "r²SCAN+rVV10": -0.64, "CCSD(T) on a cluster": -0.46, "HSE06-D3(BJ)": -0.69, "rev-vdW-DF2": -0.7, "RPBE": -0.28, "ωB97M-V on a cluster": -0.5}], "agreement": {"margin": 0.03, "all methods but RPBE and ωB97M-V on a cluster and CCSD(T) on a cluster": {"on_each_member's_sign": {"agree": 5, "disagree": 0}, "on_each_pair's_order": {"agree": 8, "disagree": 0, "too_close_to_tell": 2}}, "all methods": {"on_each_member's_sign": {"agree": 5, "disagree": 0}, "on_each_pair's_order": {"agree": 4, "disagree": 2, "too_close_to_tell": 4}}, "HSE06-D3(BJ) against r²SCAN+rVV10": {"on_each_member's_sign": {"agree": 5, "disagree": 0}, "on_each_pair's_order": {"agree": 8, "disagree": 0, "too_close_to_tell": 2}, "mean_difference": -0.054, "mean_absolute_difference_as_percent_of_the_mean_size": 8.5, "mean_absolute_difference_in_changes_between_members_as_percent_of_their_mean_size": 21.9}, "rev-vdW-DF2 against r²SCAN+rVV10": {"on_each_member's_sign": {"agree": 5, "disagree": 0}, "on_each_pair's_order": {"agree": 8, "disagree": 0, "too_close_to_tell": 2}, "mean_difference": -0.056, "mean_absolute_difference_as_percent_of_the_mean_size": 8.8, "mean_absolute_difference_in_changes_between_members_as_percent_of_their_mean_size": 9.4}, "RPBE against r²SCAN+rVV10": {"on_each_member's_sign": {"agree": 5, "disagree": 0}, "on_each_pair's_order": {"agree": 4, "disagree": 2, "too_close_to_tell": 4}, "mean_difference": 0.408, "mean_absolute_difference_as_percent_of_the_mean_size": 63.9, "mean_absolute_difference_in_changes_between_members_as_percent_of_their_mean_size": 125.0}, "ωB97M-V on a cluster against r²SCAN+rVV10": {"on_each_member's_sign": {"agree": 4, "disagree": 0}, "on_each_pair's_order": {"agree": 5, "disagree": 0, "too_close_to_tell": 1}, "mean_difference": 0.132, "mean_absolute_difference_as_percent_of_the_mean_size": 20.3, "mean_absolute_difference_in_changes_between_members_as_percent_of_their_mean_size": 20.0}, "CCSD(T) on a cluster against r²SCAN+rVV10": {"on_each_member's_sign": {"agree": 2, "disagree": 0}, "on_each_pair's_order": {"agree": 1, "disagree": 0}, "mean_difference": 0.175, "mean_absolute_difference_as_percent_of_the_mean_size": 28.5, "mean_absolute_difference_in_changes_between_members_as_percent_of_their_mean_size": 20.0}}}, {"quantity": "the reaction energy, in eV", "methods_and_checks": [{"for": ["Ge(100)-(2×1), with one H on each dimer atom; site 1; (*Ge)₂GeI₂; bond to *Ge (a back bond)", "Ge(111), with one H on each top Ge atom; site 1; (*Ge)₂GeI₂; bond to *Ge (a back bond)", "Si(100)-(2×1), with one H on each dimer atom; site 1; (*Si)₂SiI₂; bond to *Si (a back bond)", "Si(111), with one H on each top Si atom; site 1; (*Si)₂SiI₂; bond to *Si (a back bond)"], "about": "Plane-wave PAW DFT on slabs in the DFT code, with no zero-point terms. A learned potential proposed the structures, r²SCAN+rVV10 converged them, and any other method is a single point on those. For five abstractions of H from silanes and germane by H or Br atoms in the gas, whose measured activation energies are 0.03 to 0.22 eV, r²SCAN+rVV10 and HSE06-D3(BJ) gave no barrier, and CCSD(T) on r²SCAN+rVV10's paths was 67% too low, so all missed our mark. The highest step of one atom's removal didn't predict the measured activation energies of eight whole etches of Si and SiO₂, and missed our mark. Three of those, all by halogens or their atoms, had a stage for which no path to a stable product was found, and the other five were off by 0.8 eV on average (about 80%). RPBE has no dispersion term, so can put a state that dispersion binds, as it does a large adsorbed molecule, far too high. The methods' agreement is therefore also counted without it. A value “on a cluster” is a hybrid's on the slab, corrected to the named method on a cluster that is cut from it, and so isn't independent of that hybrid's."}, {"for": ["Ge(110), with one H on each top Ge atom; site 1; (*Ge)(*GeH)GeI₂; bond to *Ge (a back bond)", "Ge(110), with one H on each top Ge atom; site 1; (*Ge)(*GeH)GeI₂; bond to *GeH (a chain bond)", "Si(110), with one H on each top Si atom; site 1; (*Si)(*SiH)SiI₂; bond to *Si (a back bond)", "Si(110), with one H on each top Si atom; site 1; (*Si)(*SiH)SiI₂; bond to *SiH (a chain bond)"], "about": "Plane-wave PAW DFT on slabs in the DFT code, with no zero-point terms. A learned potential proposed the structures, r²SCAN+rVV10 converged them, and any other method is a single point on those. For five abstractions of H from silanes and germane by H or Br atoms in the gas, whose measured activation energies are 0.03 to 0.22 eV, r²SCAN+rVV10 and HSE06-D3(BJ) gave no barrier, and CCSD(T) on r²SCAN+rVV10's paths was 67% too low, so all missed our mark. The highest step of one atom's removal didn't predict the measured activation energies of eight whole etches of Si and SiO₂, and missed our mark. Three of those, all by halogens or their atoms, had a stage for which no path to a stable product was found, and the other five were off by 0.8 eV on average (about 80%). RPBE has no dispersion term, so can put a state that dispersion binds, as it does a large adsorbed molecule, far too high. The methods' agreement is therefore also counted without it."}], "members": [{"member": "Ge(100)-(2×1), with one H on each dimer atom; site 1; (*Ge)₂GeI₂; bond to *Ge (a back bond)", "note": "Its own record lists a doubt. One of its states has partly filled levels, and so no true spin state.", "r²SCAN+rVV10": -0.92, "HSE06-D3(BJ)": -0.92, "rev-vdW-DF2": -1.02, "RPBE": -0.61, "ωB97M-V on a cluster": -0.73}, {"member": "Ge(110), with one H on each top Ge atom; site 1; (*Ge)(*GeH)GeI₂; bond to *Ge (a back bond)", "note": "Its own record lists a doubt. Earlier steps pressed their atoms into a tight place, and the value includes the relief of any strain there.", "r²SCAN+rVV10": -2.1, "HSE06-D3(BJ)": -2.06, "rev-vdW-DF2": -2.07, "RPBE": -1.98}, {"member": "Ge(110), with one H on each top Ge atom; site 1; (*Ge)(*GeH)GeI₂; bond to *GeH (a chain bond)", "note": "Other bonds changed too, so its value isn't this step's. Earlier steps pressed their atoms into a tight place, and the value includes the relief of any strain there."}, {"member": "Ge(111), with one H on each top Ge atom; site 1; (*Ge)₂GeI₂; bond to *Ge (a back bond)", "note": "Its own record lists a doubt. One of its states has partly filled levels, and so no true spin state. It's to the lowest product found, which is at another bond or site than the path. The path's own is -0.62 eV in r²SCAN+rVV10.", "r²SCAN+rVV10": -0.71, "HSE06-D3(BJ)": -0.7, "rev-vdW-DF2": -0.94, "RPBE": -0.6, "ωB97M-V on a cluster": -0.49}, {"member": "Si(100)-(2×1), with one H on each dimer atom; site 1; (*Si)₂SiI₂; bond to *Si (a back bond)", "note": "Its own record lists a doubt. One of its states has partly filled levels, and so no true spin state.", "r²SCAN+rVV10": -0.79, "CCSD(T) on a cluster": -0.6, "HSE06-D3(BJ)": -0.8, "rev-vdW-DF2": -0.79, "RPBE": -0.38, "ωB97M-V on a cluster": -0.59}, {"member": "Si(110), with one H on each top Si atom; site 1; (*Si)(*SiH)SiI₂; bond to *Si (a back bond)", "note": "Its own record lists a doubt. Earlier steps pressed their atoms into a tight place, and the value includes the relief of any strain there.", "r²SCAN+rVV10": -2.36, "HSE06-D3(BJ)": -2.26, "rev-vdW-DF2": -2.23, "RPBE": -2.11}, {"member": "Si(110), with one H on each top Si atom; site 1; (*Si)(*SiH)SiI₂; bond to *SiH (a chain bond)", "note": "Other bonds changed too, so its value isn't this step's. Earlier steps pressed their atoms into a tight place, and the value includes the relief of any strain there."}, {"member": "Si(111), with one H on each top Si atom; site 1; (*Si)₂SiI₂; bond to *Si (a back bond)", "note": "Its own record lists a doubt. One of its states has partly filled levels, and so no true spin state.", "r²SCAN+rVV10": -0.41, "CCSD(T) on a cluster": -0.23, "HSE06-D3(BJ)": -0.44, "rev-vdW-DF2": -0.49, "RPBE": -0.08, "ωB97M-V on a cluster": -0.24}], "agreement": {"margin": 0.03, "all methods but RPBE and ωB97M-V on a cluster and CCSD(T) on a cluster": {"on_each_member's_sign": {"agree": 6, "disagree": 0}, "on_each_pair's_order": {"agree": 14, "disagree": 1}}, "all methods": {"on_each_member's_sign": {"agree": 6, "disagree": 0}, "on_each_pair's_order": {"agree": 13, "disagree": 1, "too_close_to_tell": 1}}, "HSE06-D3(BJ) against r²SCAN+rVV10": {"on_each_member's_sign": {"agree": 6, "disagree": 0}, "on_each_pair's_order": {"agree": 15, "disagree": 0}, "mean_difference": 0.0183, "mean_absolute_difference_as_percent_of_the_mean_size": 2.6, "mean_absolute_difference_in_changes_between_members_as_percent_of_their_mean_size": 5.8}, "rev-vdW-DF2 against r²SCAN+rVV10": {"on_each_member's_sign": {"agree": 6, "disagree": 0}, "on_each_pair's_order": {"agree": 14, "disagree": 1}, "mean_difference": -0.0417, "mean_absolute_difference_as_percent_of_the_mean_size": 7.8, "mean_absolute_difference_in_changes_between_members_as_percent_of_their_mean_size": 16.2}, "RPBE against r²SCAN+rVV10": {"on_each_member's_sign": {"agree": 6, "disagree": 0}, "on_each_pair's_order": {"agree": 13, "disagree": 1, "too_close_to_tell": 1}, "mean_difference": 0.255, "mean_absolute_difference_as_percent_of_the_mean_size": 21.0, "mean_absolute_difference_in_changes_between_members_as_percent_of_their_mean_size": 15.6}, "ωB97M-V on a cluster against r²SCAN+rVV10": {"on_each_member's_sign": {"agree": 4, "disagree": 0}, "on_each_pair's_order": {"agree": 6, "disagree": 0}, "mean_difference": 0.195, "mean_absolute_difference_as_percent_of_the_mean_size": 27.6, "mean_absolute_difference_in_changes_between_members_as_percent_of_their_mean_size": 9.9}, "CCSD(T) on a cluster against r²SCAN+rVV10": {"on_each_member's_sign": {"agree": 2, "disagree": 0}, "on_each_pair's_order": {"agree": 1, "disagree": 0}, "mean_difference": 0.185, "mean_absolute_difference_as_percent_of_the_mean_size": 30.8, "mean_absolute_difference_in_changes_between_members_as_percent_of_their_mean_size": 2.6}}}]}